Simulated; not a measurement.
{"formula": "PbAm2Si2S8", "space_group": "Cc", "property": "magnetic ordering temperature, exchange couplings and magnons", "method": {"name": "r²SCAN fit to collinear orders' energies, with a classical Monte Carlo", "program": "The DFT code and UppASD 6.0.2", "known_error": "Our tests had too few crystals with such spins to give its error."}, "notes": ["The couplings are from the energies of collinear orders, with the relaxed crystal held. 26 runs were made, in cells of up to 52 atoms. The k-meshes have 18 to 36 points.", "The Curie–Weiss temperature is much rougher than an ordering temperature, and can have the wrong sign where couplings compete.", "With the same couplings, quantum spins S would have mean-field and Curie–Weiss temperatures (S + 1)/S times as large as these classical ones.", "An element's sites are numbered as they come in the structure.", "The remaining notes are on the crystal's structure and ground state.", "Nearly all the compounds of Am from which the hull is built are copies of like elements' compounds, so a missing competing phase is likelier than usual.", "A partly filled 5f shell has several states in r²SCAN, and a calculation can end in one that is up to 0.1 eV per atom above the lowest, with another gap and another ranking of the magnetic orders. In our tests against measurement, r²SCAN bound trivalent americium too weakly, by about 0.8 eV for each Am atom, and tetravalent by 0.4. So it can make americium divalent where it really isn't.", "The ground state's moments on americium are the spins alone, without the orbital moments that spin–orbit coupling brings. In trivalent americium, the usual kind, the orbital moment cancels the spin, so americium may really have no moment.", "r²SCAN puts the filled 5f levels of americium too high and the empty ones too low, so the real gap may be much wider than r²SCAN's.", "r²SCAN can choose the wrong magnetic order, or give one to a crystal that really has none."], "structure": {"cell": {"a": 15.425, "b": 9.115, "c": 10.079, "beta": 118.94}, "sites": [["Pb", "4a", 0, 0.0824, 0], ["Am", "4a", 0.1637, 0.4453, 0.4859], ["Am", "4a", 0.3172, 0.0995, 0.9872], ["Si", "4a", 0.072, 0.266, 0.7154], ["Si", "4a", 0.2526, 0.2385, 0.2631], ["S", "4a", 0.0933, 0.0556, 0.8166], ["S", "4a", 0.109, 0.3299, 0.1726], ["S", "4a", 0.219, 0.3493, 0.7972], ["S", "4a", 0.2492, 0.0197, 0.1899], ["S", "4a", 0.3214, 0.2402, 0.5029], ["S", "4a", 0.3262, 0.3665, 0.1703], ["S", "4a", 0.4931, 0.0957, 0.2869], ["S", "4a", 0.4959, 0.2352, 0.975]], "relaxed_in": "r²SCAN", "starting_structure": "a guess, made by putting other elements into another crystal's structure, with its cell estimated from like compounds, by learned potentials and a fit to DFT's volumes"}, "values": {"curie_temperature_K": null}, "ground_state": {"method": "r²SCAN", "program": "dft", "energy_above_hull_meV_per_atom": 0, "magnetic_order": "ferromagnetic"}, "notes_on_the_results": {"notes": ["Because of the f moments of Am, none of the figures below is given as a value.", "They are fitted to E = −Σ J e·e over pairs of unit vectors, so a positive J favours parallel spins. There are 16 couplings, out to 8.9 Å, which take in those of longer bonds. Of the couplings, 5 are too small to tell from none, and taken as none. The fit misses the energies by 0.21 meV per spin, where those energies span 14 meV per spin. With only 7 of the couplings it misses by 0.59, so the others may be standing in for something else, and the results are rough. The spins are Am1 6.0 and Am2 6.0 μB, by the orders' net moments. Spin–orbit coupling is left out, and the functional describes the f moments of Am badly, so what follows may be far from the truth.", "The chief couplings in meV, each with the first atom's number of such neighbours: Am1–Am2 +2.90 (1 at 4.77 Å), +1.28 (1 at 5.37 Å), +2.39 (1 at 5.43 Å), +4.00 (1 at 5.46 Å), +0.95 (1 at 5.50 Å), +0.47 (1 at 7.23 Å), +0.37 (1 at 7.42 Å); Am1–Am1 +3.18 (2 at 5.14 Å), +0.46 (2 at 8.84 Å); Am2–Am2 +2.18 (2 at 5.36 Å), +0.40 (2 at 7.40 Å).", "All of one atom's couplings add up to: Am1 +19.6, Am2 +17.5 meV.", "In the model this order is stable against every small turn, so no spiral, canting or other order lies lower.", "In a classical Monte Carlo (UppASD) it orders at 52 K, against 72 K in mean field. The Curie–Weiss temperature is +72 K for these classical spins.", "Magnons, by UppASD's linear spin-wave theory without anisotropy: their band is 9.3 meV wide, and the stiffness D of ħω = Dq² is 29 meV Å², the geometric mean of three principal values that run from 23 to 43. That is an exchange stiffness A of 0.46 pJ/m."]}, "run_times": {"this_property": ["r²SCAN single point, 26 runs (spin-polarised): from 2.7 min (26 atoms, 36 k-points) to 26 min (52 atoms, 24 k-points) on 16 vCPUs (Intel Xeon), summing to 3.0 h.", "UppASD, classical Heisenberg Monte Carlo temperature scan with the model's ground state and spin waves (4 spins and 22 couplings per cell, supercells of some thousands of spins): 14 s on 16 vCPUs (Intel Xeon).", "Together these used 48 vCPU-hours."]}}